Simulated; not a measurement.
{"formula": "Sr2CrOsO6", "space_group": "R-3", "property": "lattice thermal conductivity", "of": {"temperature_K": 600}, "method": {"name": "the phonons' Boltzmann equation with three-phonon, four-phonon and isotope scattering but none by spins, and wave-like tunnelling between branches, on forces from r²SCAN+U", "program": "The DFT code, phono3py 4.13 and FourPhonon 1.3, with our own scripts for the force constants", "known_error": "In our test of r²SCAN near 300 K on 7 crystals with such strongly damped phonons, it was typically a factor of 1.4 from the measured value, and mostly too low. None of those was a metal or a magnet, or held hydrogen."}, "notes": ["The crystal is taken as perfectly ordered, and any mixing of its elements on one kind of site, as in a solid solution, would usually lower the conductivity, and greatly if their masses differ widely.", "The conductivity is a mean over directions, for the perfect lattice as it is at 0 K, whether or not that survives to this temperature.", "The force constants were fitted to the forces in 142 randomly displaced supercells, with Born charges found by perturbation theory with PBEsol+U, on the crystal as relaxed in that, with a U of 2.8 eV on Cr and 2.5 eV on Os.", "The forces are those of the ferrimagnetic state that was calculated, at 0 K. Heat that the spins carry is left out, and so is their scattering of phonons. That scattering would lower the lattice's part, above all where the spins are disordered. In our test at 300 K, MnF₂, MnO and MnTe, and NiO and Fe₂O₃ with a U, came out at 0.7 to 1.4 times their measured conductivities, but Cr₂O₃ at 3.4 times.", "The strongest bonds set the cubic forces' share, which says little of a loosely held atom.", "The carriers' medians are weighted by the heat that each mode carries, and that of the free path needn't be the product of the other two. These medians follow whichever modes still carry the heat, so more scattering can raise them.", "Branches are counted from the lowest at each wavevector.", "The phonons' mesh has 1,215 wavevectors, and a listed mode's share of the heat is that of all its equivalent wavevectors together. The modes nearest Γ also stand for the longer waves that the mesh misses, so their shares, and those of the lowest frequencies, depend on the mesh. The four-phonon rates are sampled at random, so the lifetime and share of a mode that is scattered mostly that way can be far off.", "Tunnelling between branches is in the conductivity, and is left out of the shares of the heat and of the medians.", "The heat capacity and the diffusivity too are the vibrations' alone.", "Wavevectors q are in the reciprocal axes of the conventional cell.", "The values leave out spin–orbit coupling.", "The remaining notes are on the crystal's structure and ground state.", "With spin–orbit coupling a gap in r²SCAN+U is usually too narrow, so it needn't be nearer the real one than the gap without.", "The magnetic orders were compared without spin–orbit coupling, which is strong on Os, and can change which is lowest.", "r²SCAN+U can choose the wrong magnetic order, or give one to a crystal that really has none."], "caution": "Some of these results are doubtful; see the notes after them.", "values": {"conductivity_W_per_m_K": 2.0, "conductivity_by_axis_W_per_m_K": {"a": 2.0, "b": 2.0, "c": 2.1}, "isotopically_pure_conductivity_W_per_m_K": 2.0, "conductivity_in_100_nm_grains_W_per_m_K": 1.9, "conductivity_by_axis_within_one_100_nm_grain_W_per_m_K": {"a": 1.9, "b": 1.9, "c": 2.0}, "frequency_below_which_heat_is_carried_in_100_nm_grains_cm-1": {"50%": 106, "90%": 347}, "percent_of_heat_by_the_lowest_three_branches_in_100_nm_grains": 50, "lattice_thermal_diffusivity_mm2_per_s": 0.62, "isochoric_heat_capacity_MJ_per_m3_K": 3.25, "heat_carriers": {"median_free_path_nm": 1.7, "median_speed_km_per_s": 2.7, "median_lifetime_ps": 0.84, "percent_of_heat_capacity_that_carries_half_the_heat": 4.9}, "frequency_below_which_heat_is_carried_cm-1": {"50%": 102, "90%": 345}, "percent_of_heat_by_frequency_cm-1": {"0 to 50": 13, "50 to 100": 36, "100 to 150": 12, "150 to 200": 13, "200 to 250": 6, "250 to 300": 5, "300 to 350": 4, "350 to 400": 3, "400 to 450": 1, "over 450": 5}, "percent_of_heat_by_branch": {"1": 16, "2": 24, "3": 11, "4": 4, "5": 3, "6": 1, "7 to 30": 41}, "modes_that_carry_the_most_heat": [{"branch": 3, "at": "q = (1/9, 0, 1/5)", "equivalent_wavevectors": 6, "frequency_cm-1": 60, "speed_km_per_s": 6.3, "lifetime_ps": 2.3, "percent_of_heat": 1.9}, {"branch": 2, "at": "q = (0, 1/9, 1/5)", "equivalent_wavevectors": 6, "frequency_cm-1": 33, "speed_km_per_s": 3.6, "lifetime_ps": 5.8, "percent_of_heat": 1.5}, {"branch": 1, "at": "q = (1/9, 0, 0)", "equivalent_wavevectors": 6, "frequency_cm-1": 25, "speed_km_per_s": 3.7, "lifetime_ps": 3.1, "percent_of_heat": 1.1}, {"branch": 3, "at": "q = (1/9, 0, 2/5)", "equivalent_wavevectors": 6, "frequency_cm-1": 80, "speed_km_per_s": 5.9, "lifetime_ps": 2.0, "percent_of_heat": 1.1}, {"branch": 2, "at": "q = (0, 1/9, 2/5)", "equivalent_wavevectors": 6, "frequency_cm-1": 46, "speed_km_per_s": 3.5, "lifetime_ps": 5.4, "percent_of_heat": 1.0}, {"branch": 3, "at": "q = (0, 0, 1/5)", "equivalent_wavevectors": 2, "frequency_cm-1": 31, "speed_km_per_s": 6.3, "lifetime_ps": 4.7, "percent_of_heat": 1.0}, {"branch": 3, "at": "q = (1/9, 0, 0)", "equivalent_wavevectors": 6, "frequency_cm-1": 46, "speed_km_per_s": 5.8, "lifetime_ps": 1.1, "percent_of_heat": 0.9}, {"branch": 2, "at": "q = (1/9, 0, 0)", "equivalent_wavevectors": 6, "frequency_cm-1": 28, "speed_km_per_s": 3.8, "lifetime_ps": 2.3, "percent_of_heat": 0.8}], "heat_capacity_weighted_anharmonic_linewidth_percent_of_frequency": 5.8, "cubic_forces_at_classical_thermal_displacements_percent_of_harmonic": 21, "four_phonon_percent_of_heat_carrying_phonons_scattering": 28, "tunnelling_percent_of_conductivity": 30}, "structure": {"cell": {"a": 5.535, "c": 13.459}, "sites": [["Sr", "6c", 0, 0, 0.2499], ["Cr", "3a", 0, 0, 0], ["Os", "3b", 0, 0, 0.5], ["O", "18f", 0.001, 0.4666, 0.2498]], "relaxed_in": "r²SCAN+U (U = 1 eV on Cr)", "starting_structure": "a calculated one from the Materials Project"}, "ground_state": {"method": "r²SCAN+U", "program": "dft", "energy_above_hull_meV_per_atom": 0, "magnetic_order": "ferrimagnetic"}, "notes_on_the_results": {"notes": ["The conductivity would be 34% higher without four-phonon scattering, and 2% lower in the relaxation-time approximation.", "Our own correction for the longest sound waves, which phono3py's mesh samples poorly, gives 3% of the conductivity.", "The grains' walls are taken to scatter every phonon. The conductivity in grains includes 0.59 W/(m K) of tunnelling, which was calculated again with the walls' scattering added to the modes' widths. The values by axis within one grain include tunnelling.", "Tunnelling isn't calculated again for the mean values without four-phonon scattering and with one isotope of each element, but is held at 0.59 W/(m K).", "By the fitted force constants, the lowest optical mode at Γ is 50 cm⁻¹, with 97% of its kinetic energy on O; and the lowest mode of the waves that double the cell, at q = (0, 1/2, 1), is 63 cm⁻¹, with 66% of its kinetic energy on O and 34% on Sr. A mode can be low because its atoms are heavy, so these shares needn't show which atom is held most loosely. But a separate calculation by frozen waves gave 40 cm⁻¹ for the lowest optical mode at Γ. So at least one of the two calculations is off there, and the conductivity may be too.", "At 600 K its phonons are strongly damped. Heat then also shifts their frequencies, which is left out, and can change the value by a third or more.", "A separate calculation of its harmonic spectrum, by frozen waves, found no imaginary mode at its own wavevectors.", "The remaining notes are on the crystal's structure and ground state.", "The crystal has moments on Os, which has no U, and in our tests on such compounds the gap in r²SCAN+U was typically a third of HSE06's."]}, "run_times": {"this_property": ["Drawing of randomly displaced supercells: 2 s on 4 vCPUs (AMD EPYC).", "r²SCAN+U single point, 146 runs (spin-polarised): from 10 s (50 atoms, 9 k-points) to 37 s (50 atoms, 25 k-points) on 16 vCPUs (AMD EPYC), summing to 42 min.", "PBEsol+U single point, 3 runs (10 atoms, spin-polarised): from 8 s (4×4×4 k-mesh) to 22 s (400 k-points) on 4 vCPUs (AMD EPYC), summing to 39 s.", "PBEsol+U relaxation (10 atoms, 162 k-points, spin-polarised, 5 steps): 9 s on 16 vCPUs (AMD EPYC).", "PBEsol+U single point with band energies (10 atoms, 7×7×7 k-mesh, bands at 175 k-points, spin-polarised): 14 s on 16 vCPUs (AMD EPYC).", "PBEsol+U single point with band energies (10 atoms, 7×7×7 k-mesh, bands at 7 k-points, spin-polarised): 8 s on 4 vCPUs (AMD EPYC).", "PBEsol+U DFPT permittivity and Born charges with their ground state (10 atoms, 6×6×6 k-mesh, further k-points of its own for the field's response, spin-polarised): 25 s on 16 vCPUs (AMD EPYC).", "phono3py and FourPhonon, phonon Boltzmann transport with three-phonon scattering and randomly sampled four-phonon processes, after a fit of force constants to given forces (10 atoms, 1,215 three-phonon q-points): 5.1 min on 16 vCPUs (AMD EPYC).", "Together these used 13 vCPU-hours."]}}